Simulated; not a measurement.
{"material": "amorphous Ti₀.₅Y₀.₅O₁.₂₇N₀.₃₂ on 4H-SiC", "family": "amorphous insulators on GaN and silicon carbide", "design": {"channel": "4H-SiC", "host": "Y", "guest": "Ti", "share": 0.5, "nitrogen": 0.2}, "what": "one cell of amorphous Ti₀.₅Y₀.₅O₁.₂₇N₀.₃₂", "formula": "Ti20Y20N12O52", "method": "Quenched from the melt with the learned potential PET-MAD, which also gave the vibrations, and relaxed with its cell in r²SCAN (our DFT code). The gap with vibrations is from one snapshot, so its difference from the gap at rest is noisy. A gap is at Γ. It passes over one filled level for every 20 anions, and up to as many empty ones that are spread over fewer than ten atoms. The optical permittivity is from r²SCAN in VASP.", "check_against_measurements": {"summary": "Barriers for holes were compared with 18 photoemission values from three groups, mostly of simple oxides on GaN. A change of insulator within one group's values was 0.63 eV off, against 1.03 eV for predicting no change, but among the metal oxides alone it was hardly better than predicting no change. Barriers for electrons failed the same check (1.6 eV off, no better than no change), and oxynitrides, the interface's own dipole and the other properties are unchecked.", "properties": {"barrier for holes": {"bar": "missed, with an error in a change of 0.63 eV, where 0.5 was allowed and predicting no change gives 1.03", "least_change_taken_as_resolved": "0.65 eV"}}, "failed": {"barrier for electrons": "an error in a change of 1.63 eV, against a bar of 0.50 and 1.60 for predicting no change"}}, "known_limit": "Against 12 measured cases on GaN and SiC, ten of this method's conduction edges were within about 0.8 eV, as often high as low. MgO's was about 3 eV too low, and that of an oxide of Al and Ti 1.5 eV too high. So a change in the barrier for electrons between insulators was no better than predicting none.", "caveats": ["By our own rule, a cell is partly crystallised if its cations' strongest Bragg peak is over half a perfect crystal's. Glassy ones have 0.15 to 0.4 of it, and some lie between.", "The hybrid's gaps of these glasses can miss those of real films by about 2 eV either way. Silica's is 9.9 eV against a measured 8.9 (Afanas'ev and Stesmans, 2000), and MgO's barriers on GaN are 2.3 eV for holes and 0.1 for electrons, against a measured 1.2 and 2.8 (Supardan and colleagues, 2019)."], "quench_ps": 14.4, "partly_crystallised": false, "density_g_cm3": 4.344, "optical_permittivity_zz": 4.615, "gap_ev": {"r2scan": 3.264, "hse06": 4.271, "dielectric_dependent_pbe0": 4.743, "dielectric_dependent_pbe0_with_vibrations": 4.511}, "cations": {"Ti": {"anions_around": 5.05, "median_bond_angstrom": 1.926}, "Y": {"anions_around": 6.65, "median_bond_angstrom": 2.318}}, "largest_force_left_ev_angstrom": 0.045, "structure_from_learned_potential": {"lattice_angstrom": [[11.295, 0.0, 0.0], [0.0, 11.295, 0.0], [0.0, 0.0, 11.295]], "sites_fractional": [["O", 0.4443, 0.1522, 0.8763], ["O", 0.1142, 0.4974, 0.671], ["Ti", 0.8051, 0.6965, 0.2169], ["O", 0.3829, 0.8344, 0.032], ["Ti", 0.4268, 0.8729, 0.479], ["Y", 0.8937, 0.3119, 0.9475], ["O", 0.0903, 0.3739, 0.8878], ["O", 0.5306, 0.0786, 0.0962], ["Y", 0.6165, 0.4642, 0.2734], ["O", 0.2507, 0.2963, 0.2181], ["O", 0.183, 0.8031, 0.2285], ["Y", 0.4426, 0.4118, 0.5447], ["Y", 0.6082, 0.2738, 0.8362], ["O", 0.8578, 0.5297, 0.6242], ["O", 0.7423, 0.7656, 0.5296], ["Ti", 0.5867, 0.1052, 0.5945], ["Ti", 0.8897, 0.0025, 0.2211], ["N", 0.3498, 0.4015, 0.9867], ["Y", 0.9394, 0.4448, 0.2688], ["O", 0.6614, 0.0953, 0.7347], ["Ti", 0.2552, 0.7393, 0.9568], ["Y", 0.3859, 0.2312, 0.0787], ["Ti", 0.2727, 0.4398, 0.3245], ["Ti", 0.8379, 0.8556, 0.9434], ["O", 0.1323, 0.5032, 0.2273], ["Y", 0.1896, 0.6337, 0.5469], ["O", 0.2213, 0.047, 0.8135], ["O", 0.6064, 0.4912, 0.4757], ["Y", 0.9058, 0.655, 0.4806], ["O", 0.1548, 0.6, 0.8975], ["O", 0.9712, 0.9519, 0.8325], ["Y", 0.6812, 0.8162, 0.7224], ["O", 0.9373, 0.0187, 0.3911], ["Ti", 0.1177, 0.6707, 0.2843], ["O", 0.2593, 0.7948, 0.7936], ["O", 0.4887, 0.8588, 0.771], ["Y", 0.7534, 0.9439, 0.4437], ["Ti", 0.6125, 0.6644, 0.4845], ["O", 0.7106, 0.1399, 0.4975], ["O", 0.7307, 0.6287, 0.3509], ["O", 0.8473, 0.94, 0.6257], ["Ti", 0.0988, 0.2241, 0.2075], ["Ti", 0.9706, 0.8641, 0.6974], ["N", 0.5016, 0.7509, 0.3974], ["Ti", 0.5779, 0.5569, 0.7962], ["O", 0.2532, 0.3872, 0.4718], ["N", 0.4813, 0.2287, 0.6282], ["Ti", 0.1514, 0.2251, 0.8621], ["N", 0.7827, 0.1184, 0.2418], ["O", 0.5662, 0.2951, 0.1778], ["N", 0.5563, 0.6703, 0.648], ["N", 0.6023, 0.4721, 0.9469], ["Y", 0.266, 0.4718, 0.7911], ["Y", 0.1325, 0.9356, 0.3762], ["O", 0.3298, 0.9316, 0.3692], ["O", 0.0789, 0.7577, 0.4243], ["N", 0.4241, 0.6131, 0.8574], ["O", 0.7925, 0.2968, 0.7743], ["O", 0.772, 0.5165, 0.1516], ["Y", 0.8629, 0.1204, 0.72], ["O", 0.7975, 0.3523, 0.3779], ["O", 0.2957, 0.6224, 0.0815], ["O", 0.8718, 0.5034, 0.9287], ["Y", 0.0777, 0.3532, 0.5471], ["Ti", 0.2421, 0.9319, 0.6979], ["N", 0.9177, 0.2349, 0.5653], ["O", 0.9987, 0.1666, 0.865], ["O", 0.7247, 0.2226, 0.9971], ["O", 0.3553, 0.0223, 0.6229], ["O", 0.9072, 0.96, 0.0608], ["Y", 0.9766, 0.5835, 0.7787], ["O", 0.589, 0.4215, 0.7032], ["Ti", 0.6583, 0.1709, 0.1357], ["Ti", 0.739, 0.5675, 0.9914], ["O", 0.7893, 0.7256, 0.0499], ["Ti", 0.3613, 0.1594, 0.7265], ["N", 0.7021, 0.9144, 0.9032], ["Ti", 0.4132, 0.7219, 0.7194], ["O", 0.8767, 0.7612, 0.7993], ["O", 0.0246, 0.7171, 0.6385], ["O", 0.1068, 0.9394, 0.6114], ["Y", 0.7559, 0.3819, 0.5849], ["O", 0.1998, 0.1747, 0.0148], ["O", 0.5162, 0.594, 0.1563], ["Y", 0.1673, 0.4684, 0.045], ["O", 0.8031, 0.8622, 0.2691], ["O", 0.6922, 0.6564, 0.8487], ["O", 0.4283, 0.4286, 0.3361], ["N", 0.9507, 0.6544, 0.2553], ["Y", 0.3849, 0.7412, 0.2175], ["O", 0.0711, 0.0566, 0.2007], ["N", 0.0294, 0.2646, 0.3465], ["Ti", 0.4463, 0.5337, 0.0129], ["O", 0.0334, 0.5136, 0.4407], ["O", 0.2686, 0.6133, 0.3581], ["Ti", 0.88, 0.2026, 0.4095], ["O", 0.3459, 0.5569, 0.6362], ["O", 0.0065, 0.3267, 0.1145], ["N", 0.2431, 0.2734, 0.7271], ["Y", 0.5091, 0.9562, 0.9403], ["O", 0.5702, 0.9519, 0.5293], ["O", 0.3195, 0.794, 0.5821], ["Y", 0.087, 0.0011, 0.9907], ["O", 0.1309, 0.8203, 0.9955]]}, "structure_after_r2scan": {"lattice_angstrom": [[11.193, 0.252, -0.205], [0.252, 11.296, 0.156], [-0.205, 0.156, 11.307]], "sites_fractional": [["O", 0.45, 0.1444, 0.8615], ["O", 0.1132, 0.4932, 0.6714], ["Ti", 0.7992, 0.7028, 0.2156], ["O", 0.3769, 0.83, 0.0286], ["Ti", 0.4205, 0.8849, 0.4821], ["Y", 0.8967, 0.3109, 0.9496], ["O", 0.0936, 0.3666, 0.8925], ["O", 0.5339, 0.0777, 0.093], ["Y", 0.6248, 0.4602, 0.2762], ["O", 0.2508, 0.2993, 0.219], ["O", 0.1851, 0.8106, 0.2316], ["Y", 0.4476, 0.4223, 0.5429], ["Y", 0.6111, 0.2678, 0.832], ["O", 0.8535, 0.5346, 0.6242], ["O", 0.737, 0.769, 0.5282], ["Ti", 0.5909, 0.1154, 0.5854], ["Ti", 0.8906, 0.001, 0.2225], ["N", 0.3555, 0.3962, 0.9862], ["Y", 0.944, 0.4483, 0.2711], ["O", 0.6715, 0.1079, 0.7252], ["Ti", 0.2516, 0.7307, 0.9512], ["Y", 0.3876, 0.229, 0.0916], ["Ti", 0.2729, 0.4418, 0.3243], ["Ti", 0.8378, 0.8582, 0.9423], ["O", 0.1313, 0.5109, 0.225], ["Y", 0.1835, 0.6291, 0.5465], ["O", 0.2206, 0.0382, 0.8219], ["O", 0.6099, 0.4958, 0.4737], ["Y", 0.9023, 0.6572, 0.4768], ["O", 0.1562, 0.5928, 0.8935], ["O", 0.9682, 0.9509, 0.8345], ["Y", 0.6747, 0.8183, 0.7181], ["O", 0.9357, 0.0172, 0.395], ["Ti", 0.1172, 0.6795, 0.2819], ["O", 0.2504, 0.7864, 0.7869], ["O", 0.4784, 0.8577, 0.7701], ["Y", 0.7485, 0.949, 0.4402], ["Ti", 0.6116, 0.67, 0.4809], ["O", 0.7075, 0.1463, 0.4836], ["O", 0.73, 0.632, 0.3503], ["O", 0.8395, 0.9418, 0.6268], ["Ti", 0.1021, 0.22, 0.2154], ["Ti", 0.966, 0.8605, 0.7004], ["N", 0.4972, 0.7649, 0.3939], ["Ti", 0.5824, 0.5538, 0.7964], ["O", 0.2578, 0.392, 0.4737], ["N", 0.4739, 0.232, 0.6181], ["Ti", 0.1569, 0.2158, 0.8687], ["N", 0.7843, 0.1211, 0.2407], ["O", 0.5691, 0.2959, 0.1743], ["N", 0.552, 0.6723, 0.6436], ["N", 0.6119, 0.4694, 0.9468], ["Y", 0.2686, 0.4638, 0.793], ["Y", 0.1301, 0.9381, 0.3885], ["O", 0.3235, 0.9613, 0.3777], ["O", 0.0742, 0.7586, 0.4214], ["N", 0.427, 0.6099, 0.8575], ["O", 0.8, 0.2975, 0.7751], ["O", 0.7755, 0.5171, 0.1551], ["Y", 0.8721, 0.1176, 0.7254], ["O", 0.8014, 0.3547, 0.3758], ["O", 0.2979, 0.6152, 0.0793], ["O", 0.8815, 0.5051, 0.9369], ["Y", 0.0891, 0.344, 0.5542], ["Ti", 0.2362, 0.9331, 0.7018], ["N", 0.9222, 0.2329, 0.5681], ["O", 0.0042, 0.1605, 0.8779], ["O", 0.7288, 0.2203, 0.9939], ["O", 0.3402, 0.0253, 0.6197], ["O", 0.9066, 0.9573, 0.0637], ["Y", 0.9747, 0.5799, 0.7775], ["O", 0.5907, 0.4202, 0.7014], ["Ti", 0.6607, 0.1707, 0.1294], ["Ti", 0.7449, 0.5696, 0.9935], ["O", 0.7835, 0.7276, 0.0477], ["Ti", 0.3616, 0.158, 0.7152], ["N", 0.6983, 0.9184, 0.8973], ["Ti", 0.409, 0.7204, 0.7147], ["O", 0.8758, 0.7616, 0.8023], ["O", 0.0186, 0.7162, 0.6365], ["O", 0.0958, 0.9435, 0.616], ["Y", 0.762, 0.3851, 0.5857], ["O", 0.2104, 0.1622, 0.0223], ["O", 0.5228, 0.5935, 0.1522], ["Y", 0.169, 0.4639, 0.0466], ["O", 0.7987, 0.8655, 0.2712], ["O", 0.6951, 0.6539, 0.8444], ["O", 0.4311, 0.4306, 0.3325], ["N", 0.9482, 0.6605, 0.2537], ["Y", 0.3864, 0.7342, 0.2104], ["O", 0.0682, 0.0552, 0.2047], ["N", 0.037, 0.2578, 0.3546], ["Ti", 0.454, 0.526, 0.0106], ["O", 0.0303, 0.5095, 0.4441], ["O", 0.2669, 0.6132, 0.3607], ["Ti", 0.8845, 0.2026, 0.4136], ["O", 0.344, 0.5572, 0.6409], ["O", 0.0083, 0.3266, 0.1211], ["N", 0.2339, 0.2675, 0.7261], ["Y", 0.5012, 0.9538, 0.9387], ["O", 0.5679, 0.9592, 0.538], ["O", 0.3122, 0.7992, 0.5751], ["Y", 0.0889, 0.9936, 0.9997], ["O", 0.1238, 0.808, 0.9924]]}, "run_times": ["r²SCAN and HSE06 on the channel's crystal in our DFT code (8 atoms): 8 s on 16 vCPUs (Intel Xeon).", "melt, quench and vibrations of the glass with PET-MAD, 6 runs (104 atoms): 1,486 to 3,245 s each on 4 vCPUs (AMD EPYC).", "r²SCAN relaxation of the glass in our DFT code, 6 runs (104 atoms): 222 to 560 s each on 16 vCPUs (AMD EPYC).", "levels of the glass in our DFT code, once with HSE06 and twice with dielectric-dependent PBE0, 6 runs (104 atoms): 264 to 636 s each on 16 vCPUs (AMD EPYC, Intel Xeon).", "melt and quench of the insulator on the channel with PET-MAD, 10 runs (277 atoms): 1,412 to 1,787 s each on 16 vCPUs (AMD EPYC).", "r²SCAN relaxation of the stack in our DFT code, 10 runs (373 atoms): 237 to 452 s each on 16 vCPUs (AMD EPYC, Intel Xeon)."]}